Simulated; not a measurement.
{"formula": "YNiSb", "space_group": "F-43m", "property": "relaxed structure and ground state", "method": {"name": "PBE+U (U = 6.2 eV on Ni)", "program": "dft", "in_general": "The crystal is relaxed with density functional theory in a plane-wave PAW code, using PBE+U, with spin. That is PBE, a GGA functional, with Dudarev's U of 2.4 eV on V, 2.8 eV on Cr, 3.9 eV on Mn, 3.5 eV on Fe, 3.32 eV on Co, 6.2 eV on Ni, 4.38 eV on Mo and 6.2 eV on W. DFT starts from a learned potential's guess (PET-MAD or PET-OMat) where that lies near the starting structure, and from the starting structure too where the guess goes far. A few collinear magnetic orders are tried wherever a moment survives, and the relaxation keeps the starting symmetry unless such an order, or an order of the orbitals, lowers it. All this is at 0 K, for perfectly ordered crystals, without zero-point energy, spin–orbit coupling or long-range dispersion forces. Each U acts on the metal's d orbitals, made orthogonal to its neighbours' orbitals. The values are those that Wang et al. use (2021, Sci. Rep. 11, 15496), but we refitted V's, Cr's and Fe's to measured enthalpies, since theirs act on other orbitals and are too strong on these. With a U the d electrons can settle in several states, so the DFT code searches for the lowest within the cell. Where its orbitals have less symmetry than the crystal, the atoms are free to follow."}, "values": {"volume_Å3_per_atom": 21.66, "density_g_per_cm3": 6.88, "band_gap_eV": 0.0, "magnetic_order": "none"}, "structure": {"cell": {"a": 6.381}, "sites": [["Y", "4a", 0, 0, 0], ["Ni", "4c", 0.25, 0.25, 0.25], ["Sb", "4b", 0.5, 0.5, 0.5]], "relaxed_in": "PBE+U (U = 6.2 eV on Ni)", "starting_structure": "a measured one from the Crystallography Open Database", "before_relaxation": {"space_group": "F-43m", "cell": {"a": 6.312}, "sites": [["Y", "4a", 0, 0, 0], ["Ni", "4c", 0.25, 0.25, 0.25], ["Sb", "4b", 0.5, 0.5, 0.5]]}}, "measured": ["Measured at an unlisted temperature: a = 6.312 Å (Proc. Rare Earth Res. Conf., 11th 2, 642, 1974; COD 1523479). The relaxed volume is 3.3% larger."], "notes_on_the_results": {"notes": ["Relaxed YNiSb: space group F-43m, 3 atoms in the primitive cell, 21.66 Å³ per atom, 6.88 g/cm³", "Neighbours: Y has 4 Ni at 2.76 Å and 6 Sb at 3.19 Å. Ni has 4 Sb at 2.76 Å and 4 Y at 2.76 Å. Sb has 4 Ni at 2.76 Å and 6 Y at 3.19 Å.", "Formation energy: not given, since in PBE+U it is measured from an energy of Ni fitted to oxides and halides, which may not hold here. In our tests in r²SCAN+U such fitted energies put FeS₂, MoS₂, VN, WC and NiAl 0.3 to 0.6 eV per atom above their measured enthalpies.", "Energy above competing phases: not given, for the same reason.", "Magnetism: no moments. No lower state came from starting with parallel spins.", "Occupations of the d shells' natural orbitals, out of 1 for each spin, with U = 6.2 eV on Ni: Ni, 0.92 × 5 in both spins.", "Band gap (PBE+U): none, or under 0.05 eV, as the valence and conduction bands touch or nearly do. The density of states at the Fermi level, averaged over about 0.1 eV, is 0.05 per eV per atom."], "on_the_method": {"caveats": ["Formation energy: not given, since in PBE+U it is measured from an energy of Ni fitted to oxides and halides, which may not hold here. In our tests in r²SCAN+U such fitted energies put FeS₂, MoS₂, VN, WC and NiAl 0.3 to 0.6 eV per atom above their measured enthalpies."]}}, "run_times": {"this_calculation": ["PBE+U single point, 5 runs (3 atoms): from 2 s (8×8×8 k-mesh, light settings) to 8 s (5×5×5 k-mesh, spin-polarised) on 4 vCPUs, summing to 26 s.", "PBE+U relaxation, 2 runs (3 atoms): 7 s (9×9×9 k-mesh, 5 steps) and 16 s (15×15×15 k-mesh, 4 steps) on 4 vCPUs (AMD EPYC).", "PBE+U single point with band energies, 3 runs (3 atoms, 15×15×15 k-mesh): from 10 s (bands at 377 k-points) to 27 s (bands at 132 k-points) on 4 vCPUs, summing to 55 s.", "Together these used 6.9 vCPU-minutes."]}}